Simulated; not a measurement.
{"formula": "InGaSn2", "space_group": "P4/mmm", "property": "relaxed structure and formation energy", "method": {"name": "r²SCAN", "program": "dft", "known_error": "On alloys and other crystals with few anions or none in our tests, it missed measured formation enthalpies by 0.05 eV per atom and volumes by 1.5% on average. Its competing phases and elements may have used any of our builds. Put on one zero, their energies agreed within 0.13 meV per atom in nine of ten, but about one magnetic run in fifty ended in another state."}, "notes": ["The values with spin–orbit coupling rest on a further run, with no atom moved. All the others leave it out.", "The hull is built from a list of measured and predicted phases of these elements, in the same method. Most of those were relaxed by a learned potential and then loosely by DFT, which in a few left the potential's cell as it was.", "The states at the Fermi level are averaged over about 0.1 eV.", "The formation energy is relative to tetragonal In, α-Ga and grey Sn.", "Our list of phases has no other structure of this formula, so none was compared.", "r²SCAN puts grey tin, the reference for Sn, about 0.1 eV per atom too far below white tin, the metal (against the real difference in Mehl et al., arXiv:2010.07168). So a metal's formation energy can be about 0.1 eV too high for each Sn atom, as our fit to measured intermetallics also finds, with a wide scatter. That changes its energy above the hull only where elemental Sn is a competing phase."], "values": {"formation_energy_eV_per_atom": 0.161, "energy_above_hull_meV_per_atom": 161, "cohesive_energy_eV_per_atom": 2.78, "band_gap_eV": 0.0, "states_at_fermi_level_per_eV_per_atom": 0.4, "unenhanced_sommerfeld_coefficient_mJ_per_K2_per_mol_of_atoms": 0.94, "density_g_per_cm3": 7.06, "volume_Å3_per_atom": 24.79, "magnetic_order": "none", "formation_energy_with_spin_orbit_eV_per_atom": 0.164, "band_gap_with_spin_orbit_eV": 0.0, "states_at_fermi_level_with_spin_orbit_per_eV_per_atom": 0.4, "dimensions_of_bonding": 3, "is_polar": false, "nearest_neighbours_Å": {"Ga–Sn": 3.06, "In–Sn": 3.35}, "neighbours": {"In": "8 Sn at 3.35 Å and 4 In at 3.47 Å [cuboctahedron]", "Ga": "8 Sn at 3.06 Å", "Sn": "4 Ga at 3.06 Å, 4 In at 3.35 Å and 4 Sn at 3.47 Å"}, "shortest_distances_of_other_pairs_Å": {"Ga–Ga": 3.47}, "lowest_mixture_of_other_formulas": [{"formula": "Sn", "share_of_atoms": 0.5}, {"formula": "Ga", "share_of_atoms": 0.25}, {"formula": "In", "share_of_atoms": 0.25}], "energy_above_that_mixture_meV_per_atom": 161}, "structure": {"cell": {"a": 3.467, "c": 8.25}, "sites": [["In", "1a", 0, 0, 0], ["Ga", "1b", 0, 0, 0.5], ["Sn", "2h", 0.5, 0.5, 0.2775]], "relaxed_in": "r²SCAN", "before_relaxation": {"source": "a calculated one from the Alexandria database", "space_group": "P4/mmm", "cell": {"a": 3.62, "c": 7.783}, "sites": [["In", "1a", 0, 0, 0], ["Ga", "1b", 0, 0, 0.5], ["Sn", "2h", 0.5, 0.5, 0.2852]]}}, "notes_on_the_results": {"notes": ["DFT reaches this structure both by itself and after a learned potential has taken the relaxation's first steps. No distortion of lower symmetry was looked for, except any that an order of spins or orbitals brings, so the crystal may be unstable against one.", "No moments survive from a start with parallel spins."]}, "run_times": {"relaxation_and_ground_state": ["The learned potential PET-MAD, first guess at the structure, which DFT may not use (4 atoms): 10 s on 4 vCPUs (AMD EPYC).", "r²SCAN single point, 4 runs (4 atoms): from 4 s (100 k-points, spin-polarised) to 8 s (324 k-points, spin-polarised, light settings) on 4 vCPUs (AMD EPYC), summing to 23 s.", "r²SCAN relaxation, 6 runs (4 atoms): from 5 s (384 k-points, 2 steps) to 24 s (384 k-points, 14 steps) on 4 vCPUs (AMD EPYC), summing to 59 s.", "r²SCAN relaxation (4 atoms, 1,960 k-points, 8 steps): 13 s on 16 vCPUs (AMD EPYC).", "r²SCAN single point with band energies (4 atoms, 432 k-points, bands at 211 k-points): 6 s on 4 vCPUs (AMD EPYC).", "r²SCAN single point with density of states (4 atoms, 1,600 k-points): 10 s on 4 vCPUs (AMD EPYC).", "r²SCAN+SOC single point with density of states (4 atoms, 1,600 k-points): 17 s on 16 vCPUs (AMD EPYC).", "Together these used 15 vCPU-minutes."]}}